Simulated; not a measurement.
{"material": "amorphous SiO₂/largely crystalline HfO₂ with an oxide layer of Tb", "family": "dipole layers between amorphous silica and largely crystalline hafnia", "design": {"dopant": "Tb", "codopant": null, "share": 50}, "added_cations_1e14_per_cm2": {"Tb": 7.26}, "method": "Learned potentials made this structure. NEP89 quenched the two films, and PET-MAD relaxed them, and then, with every mass set to 25 u, melted the middle of the stack at 5000 K, held it at 3200 K for 4.5 ps, cooled it to 1400 K in 9 ps and then to 100 K, and relaxed it. r²SCAN in our DFT code at 500 eV (PAW, Γ point, dipole correction) then relaxed it for up to 12 steps, towards 0.12 eV/Å. Atoms tagged 0 stayed where the potentials put them, and those tagged 2 moved as one body. The undoped stacks' and crystalline oxides' values were calculated beforehand in our DFT code, with the same PAW files. A threshold shift is the vacuum step of a blank, which is the same stack with a layer of HfO₂, less this stack's. The learned potential is poor for open 4f shells, so it melted Y in place of Tb, and only the DFT relaxation tells the two apart. There Tb is trivalent, with its 4f electrons held in the core, so their levels are left out of the gap.", "check_against_measurements": "This method missed its check: for six elements, differences between mean shifts were 0.32 V off, where 0.25 was allowed and predicting no change gives 0.44. That supports a large change's direction, and not its size. The other quantities are unchecked. No measured shift was compared for Tb.", "limits": "There is no silicon channel, gate metal or fixed charge, and the layer was put at the interface by hand. The potentials have no explicit long-range electrostatics. PET-MAD's energies favour large dipoles more than r²SCAN's do, so it probably exaggerates differences between layers. The slab's free faces can set its gap. The melt's height is fixed by an assumed volume for each oxide, which the added thickness mostly repeats.", "note": "This is one small glass. Its step scatters from glass to glass by 0.6 to 1.2 V, depending on the layer, so only the mean of many is a prediction. A state's shares are as our DFT code divides it among the atoms, and another division would give other shares.", "caution": "Some of these results are doubtful; see the notes after them.", "zero_of_the_shifts": "The blank only adds HfO₂ to HfO₂, which should shift nothing, yet its vacuum step lies 0.26 ± 0.05 V from that of the stack with no layer, for an unknown cause. So the zero of these shifts is unsure by about that much, and those from the blank were mostly more negative than the measured ones.", "threshold_shift_of_all_cells_V": {"mean": -0.387, "standard_error": 0.08, "cells": 128, "mean_from_the_stack_with_no_layer": -0.123}, "r2SCAN": {"vacuum_step_hafnia_less_silica_eV": -1.748, "slab_gap_eV": 3.969, "highest_filled_state_shares": {"O": 0.94, "Si": 0.0, "Hf": 0.03, "Tb": 0.02}, "lowest_empty_state_shares": {"O": 0.4, "Si": 0.0, "Hf": 0.59, "Tb": 0.01}, "threshold_shift_V": 0.379, "largest_force_left_eV_per_angstrom": 0.157, "dopants": {"Tb": {"effective_coordination_number": 5.4, "oxygen_bond_angstrom": 2.285, "share_of_its_oxygens_on_Si": 0.52, "share_of_its_oxygens_on_Hf": 0.71}}, "Si_O_Si_bridges": 39, "oxygens_on_one_Si": 19, "O_O_bonds": 0}, "structure_from_the_learned_potentials": {"cell_angstrom": [10.5, 10.5, 29.0], "elements": "O O Si O O O O Si Si O O Si O O O Si O O Si Si Si O O Si O O O Si O O Si Si O O O O O Si Si O O O Si Si O O Si O O Si O O O O O O O O O Si O Si Si O O O O Si Si O O Si Hf O O O Hf Hf O O O Hf O Hf O Hf Hf O O Hf Hf O O O O Hf O O O O Hf Hf O Hf Hf O O O O O O O O O Hf Hf Hf Hf O O O O O Hf O O Hf O O O O Hf O O O Hf Hf O O O Hf O O O O Tb O Tb O O Tb O Tb O O O Tb Tb Tb O Tb O O O", "tags": "10001011101011000110110111110011001110110101000100010101111001010000100011221212111121222222212221121212211211221112122212211111111212221122122111111111111111111111", "positions_angstrom": [[1.008, 1.932, 12.841], [0.514, 7.755, 7.914], [7.578, 5.099, 5.953], [5.448, 2.96, 7.307], [10.112, 1.065, 11.007], [6.96, 9.418, 5.735], [9.786, 9.102, 10.211], [6.384, 2.586, 11.688], [3.263, 0.183, 9.454], [1.35, 4.02, 5.368], [2.024, 3.802, 16.689], [0.034, 3.964, 6.353], [2.286, 0.635, 10.686], [4.206, 8.674, 12.974], [3.249, 5.728, 5.598], [6.077, 6.374, 8.206], [7.47, 6.648, 5.379], [9.761, 6.29, 9.554], [9.259, 0.079, 9.987], [3.808, 7.034, 6.363], [5.876, 1.49, 14.486], [5.43, 2.241, 13.027], [5.039, 7.69, 5.534], [8.159, 4.507, 15.09], [1.445, 3.121, 10.462], [7.613, 10.365, 10.331], [5.887, 1.803, 10.358], [4.959, 5.121, 10.643], [6.71, 7.757, 7.639], [0.316, 5.029, 7.544], [6.193, 0.373, 9.646], [5.405, 7.616, 12.81], [4.504, 6.445, 7.737], [2.979, 3.756, 7.44], [8.714, 6.107, 15.196], [8.226, 3.866, 16.556], [5.963, 4.174, 11.578], [4.164, 3.02, 8.264], [2.43, 4.747, 15.453], [2.665, 0.058, 14.09], [4.05, 3.232, 5.116], [1.819, 5.723, 9.504], [5.555, 2.891, 5.7], [3.91, 9.625, 14.294], [9.461, 0.794, 8.547], [3.743, 1.508, 8.672], [9.966, 0.881, 7.017], [4.762, 10.045, 9.856], [0.534, 10.145, 6.704], [2.902, 4.169, 5.848], [2.411, 9.718, 8.444], [6.073, 6.18, 9.81], [6.595, 4.036, 5.188], [5.295, 10.48, 14.476], [0.008, 2.388, 6.74], [6.893, 8.222, 12.502], [6.593, 4.384, 14.742], [4.942, 6.352, 11.932], [5.741, 6.931, 14.273], [0.559, 6.25, 8.555], [9.084, 4.483, 5.787], [1.157, 1.698, 11.263], [1.488, 8.949, 7.358], [4.633, 4.112, 9.369], [8.576, 0.774, 6.207], [6.12, 1.372, 5.525], [6.996, 5.216, 7.488], [7.029, 0.372, 6.461], [1.891, 4.676, 10.767], [2.605, 8.134, 6.472], [6.599, 0.377, 8.086], [6.583, 7.89, 6.015], [10.123, 10.22, 16.239], [3.344, 8.961, 20.101], [6.664, 5.481, 23.876], [1.745, 0.233, 22.07], [5.205, 3.506, 19.986], [2.856, 8.98, 22.352], [3.82, 5.597, 15.475], [9.521, 3.732, 21.872], [2.971, 5.36, 20.186], [9.142, 3.614, 19.69], [9.22, 7.029, 12.845], [6.132, 3.658, 16.865], [4.221, 1.983, 23.84], [9.906, 7.684, 19.825], [0.269, 0.23, 23.457], [4.275, 0.234, 21.876], [9.47, 1.983, 23.832], [2.858, 1.983, 22.361], [8.105, 5.48, 22.348], [9.468, 5.486, 23.828], [6.665, 8.976, 23.877], [1.463, 0.234, 16.92], [1.412, 1.981, 23.884], [5.52, 0.227, 23.461], [4.272, 3.73, 21.877], [5.139, 10.309, 18.166], [8.97, 0.107, 17.848], [6.991, 3.728, 22.069], [4.147, 7.006, 19.743], [5.519, 7.228, 23.455], [3.606, 7.163, 17.812], [5.519, 3.729, 23.462], [8.107, 1.98, 22.354], [7.095, 3.827, 18.845], [0.259, 2.2, 19.54], [1.742, 3.731, 22.071], [5.618, 5.543, 20.183], [3.737, 8.673, 15.614], [9.519, 7.23, 21.865], [6.992, 0.229, 22.067], [8.333, 1.853, 20.286], [7.443, 1.488, 14.666], [10.357, 5.569, 13.499], [0.267, 3.731, 23.46], [7.857, 7.928, 14.389], [2.856, 5.483, 22.354], [1.411, 5.483, 23.878], [9.523, 0.235, 21.87], [10.326, 1.413, 15.216], [4.27, 7.228, 21.87], [6.664, 1.977, 23.881], [4.297, 0.428, 19.786], [5.77, 1.654, 20.167], [8.98, 9.495, 14.593], [9.756, 0.463, 19.732], [3.13, 2.074, 20.113], [0.497, 9.378, 19.602], [4.516, 3.53, 18.156], [6.787, 8.281, 16.168], [0.267, 7.23, 23.452], [8.382, 9.137, 20.173], [1.738, 7.231, 22.06], [4.222, 8.979, 23.827], [8.105, 8.98, 22.346], [4.96, 7.211, 16.26], [1.107, 5.708, 15.117], [6.99, 7.23, 22.059], [1.413, 8.978, 23.877], [7.073, 6.03, 18.875], [9.471, 8.981, 23.822], [4.22, 5.483, 23.832], [0.939, 5.206, 11.972], [0.898, 6.989, 18.743], [9.22, 1.497, 13.365], [0.313, 8.324, 16.486], [8.569, 7.5, 10.755], [3.422, 4.722, 11.355], [5.956, 7.706, 18.975], [7.066, 9.38, 18.114], [8.525, 5.538, 20.275], [10.312, 6.219, 17.02], [7.906, 2.401, 11.944], [8.663, 7.227, 18.251], [10.412, 4.523, 18.491], [1.954, 3.658, 18.901], [2.02, 8.788, 17.815], [1.918, 1.764, 15.033], [9.231, 3.965, 13.96], [4.713, 4.539, 13.568], [2.713, 3.763, 14.191], [6.1, 5.647, 17.114], [5.093, 2.405, 15.604]]}, "structure_after_r2SCAN": {"cell_angstrom": [10.5, 10.5, 29.0], "elements": "O O Si O O O O Si Si O O Si O O O Si O O Si Si Si O O Si O O O Si O O Si Si O O O O O Si Si O O O Si Si O O Si O O Si O O O O O O O O O Si O Si Si O O O O Si Si O O Si Hf O O O Hf Hf O O O Hf O Hf O Hf Hf O O Hf Hf O O O O Hf O O O O Hf Hf O Hf Hf O O O O O O O O O Hf Hf Hf Hf O O O O O Hf O O Hf O O O O Hf O O O Hf Hf O O O Hf O O O O Tb O Tb O O Tb O Tb O O O Tb Tb Tb O Tb O O O", "tags": "10001011101011000110110111110011001110110101000100010101111001010000100011221212111121222222212221121212211211221112122212211111111212221122122111111111111111111111", "positions_angstrom": [[1.136, 1.882, 12.855], [0.514, 7.755, 7.914], [7.578, 5.099, 5.953], [5.448, 2.96, 7.307], [10.192, 1.141, 10.985], [6.96, 9.418, 5.735], [9.977, 9.177, 10.204], [6.499, 2.514, 11.685], [3.297, 0.164, 9.442], [1.35, 4.02, 5.368], [2.12, 4.205, 16.642], [0.034, 3.964, 6.353], [2.351, 0.606, 10.698], [4.396, 8.62, 13.042], [3.249, 5.728, 5.598], [6.077, 6.374, 8.206], [7.47, 6.648, 5.379], [9.779, 6.295, 9.56], [9.349, 0.115, 10.001], [3.808, 7.034, 6.363], [5.962, 1.515, 14.526], [5.573, 2.181, 13.033], [5.039, 7.69, 5.534], [8.387, 4.675, 15.011], [1.598, 3.114, 10.471], [7.694, 10.261, 10.289], [5.992, 1.728, 10.373], [5.048, 5.083, 10.644], [6.71, 7.757, 7.639], [0.316, 5.029, 7.544], [6.25, 0.305, 9.648], [5.606, 7.584, 12.842], [4.504, 6.445, 7.737], [2.979, 3.756, 7.44], [8.915, 6.261, 15.013], [8.612, 4.216, 16.536], [6.062, 4.088, 11.525], [4.164, 3.02, 8.264], [2.613, 4.949, 15.304], [2.975, 0.081, 14.127], [4.05, 3.232, 5.116], [1.859, 5.727, 9.444], [5.555, 2.891, 5.7], [4.18, 9.599, 14.349], [9.461, 0.794, 8.547], [3.743, 1.508, 8.672], [9.966, 0.881, 7.017], [4.796, 10.014, 9.832], [0.534, 10.145, 6.704], [2.902, 4.169, 5.848], [2.411, 9.718, 8.444], [6.07, 6.172, 9.801], [6.595, 4.036, 5.188], [5.603, 10.443, 14.477], [0.008, 2.388, 6.74], [7.028, 8.278, 12.438], [6.844, 4.362, 14.69], [5.18, 6.275, 12.022], [6.073, 6.987, 14.298], [0.559, 6.25, 8.555], [9.084, 4.483, 5.787], [1.252, 1.698, 11.262], [1.488, 8.949, 7.358], [4.66, 4.064, 9.389], [8.576, 0.774, 6.207], [6.12, 1.372, 5.525], [6.996, 5.216, 7.488], [7.029, 0.372, 6.461], [1.991, 4.695, 10.708], [2.605, 8.134, 6.472], [6.599, 0.377, 8.086], [6.583, 7.89, 6.015], [10.432, 10.195, 16.184], [3.687, 8.788, 20.013], [7.008, 5.302, 23.771], [2.089, 0.054, 21.965], [5.512, 3.331, 19.854], [3.2, 8.8, 22.247], [4.02, 5.752, 15.301], [9.866, 3.552, 21.767], [3.31, 5.194, 20.084], [9.439, 3.429, 19.62], [9.426, 7.257, 12.732], [6.443, 3.442, 16.711], [4.566, 1.804, 23.736], [10.189, 7.475, 19.706], [0.614, 0.05, 23.352], [4.619, 0.054, 21.771], [9.815, 1.803, 23.727], [3.203, 1.803, 22.256], [8.45, 5.301, 22.243], [9.813, 5.306, 23.723], [7.01, 8.796, 23.772], [1.746, 0.174, 16.879], [1.757, 1.802, 23.779], [5.865, 0.048, 23.356], [4.617, 3.55, 21.772], [5.462, 10.149, 18.088], [9.302, 0.015, 17.8], [7.336, 3.549, 21.964], [4.486, 6.842, 19.626], [5.863, 7.048, 23.35], [3.833, 7.001, 17.75], [5.864, 3.549, 23.357], [8.452, 1.8, 22.249], [7.398, 3.589, 18.684], [0.6, 2.045, 19.465], [2.086, 3.551, 21.966], [5.962, 5.374, 20.008], [4.041, 8.67, 15.684], [9.864, 7.05, 21.76], [7.336, 0.05, 21.962], [8.662, 1.648, 20.185], [7.461, 1.78, 15.059], [10.493, 5.74, 13.375], [0.611, 3.551, 23.355], [8.078, 8.089, 14.29], [3.2, 5.303, 22.25], [1.756, 5.304, 23.773], [9.868, 0.055, 21.764], [10.575, 1.515, 15.318], [4.614, 7.049, 21.766], [7.009, 1.798, 23.776], [4.598, 0.275, 19.686], [6.076, 1.489, 20.085], [9.148, 9.757, 14.46], [10.142, 0.311, 19.655], [3.458, 1.937, 20.007], [0.805, 9.17, 19.526], [4.822, 3.324, 18.019], [7.136, 8.286, 16.126], [0.611, 7.051, 23.347], [8.698, 8.943, 20.083], [2.083, 7.052, 21.955], [4.566, 8.799, 23.722], [8.45, 8.8, 22.242], [5.292, 7.185, 16.311], [1.32, 5.901, 14.883], [7.334, 7.05, 21.954], [1.758, 8.798, 23.772], [7.393, 5.786, 18.647], [9.815, 8.802, 23.717], [4.565, 5.304, 23.727], [1.01, 5.216, 11.878], [1.165, 6.809, 18.6], [9.372, 1.529, 13.527], [0.49, 8.264, 16.406], [8.631, 7.649, 10.685], [3.504, 4.841, 11.325], [6.223, 7.467, 18.635], [7.426, 9.259, 18.087], [8.789, 5.356, 20.163], [10.584, 5.958, 16.905], [7.997, 2.287, 12.035], [8.948, 7.04, 18.141], [10.702, 4.379, 18.503], [2.267, 3.586, 18.804], [2.27, 8.641, 17.704], [2.177, 1.823, 14.968], [9.437, 4.074, 13.897], [4.923, 4.503, 13.576], [2.863, 3.845, 14.144], [6.246, 5.423, 16.983], [5.02, 2.458, 15.485]]}, "notes_on_the_results": {"known_limit": "Where our DFT code holds a lanthanide's 4f shell in the core, it uses pslibrary's PAW files with an added f projector. That projector was set by agreement with VASP, so a repeat in VASP isn't wholly independent. "}, "run_times": ["melt and quench of 2 cells with the learned potential PET-MAD, 64 runs (164 atoms): 2,140 to 5,360 s each on 4 vCPUs (AMD EPYC, Intel Xeon).", "r²SCAN relaxation in our DFT code, 128 runs (164 atoms): 125 to 1,209 s each on 16 vCPUs (AMD EPYC, Intel Xeon).", "HSE06 single point in our DFT code, 4 runs (164 atoms): 485 to 1,834 s each on 16 vCPUs (AMD EPYC, Intel Xeon)."]}